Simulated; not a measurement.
{"formula": "Ca3Ga3NbSi2O14", "space_group": "P321", "property": "electronic permittivity and Born charges", "method": {"name": "HSE06 perturbation theory, with the ions held, on the structure from r²SCAN", "program": "dft", "known_error": "In our tests of HSE06 on 19 crystals without moments, the electronic permittivity was typically 2% from the measured one, and at worst 35% too low."}, "notes": ["The indices and the reflectance, at normal incidence, hold well below the gap and above the vibrations, and the polarisability is by Clausius and Mossotti's relation. A single permittivity is a mean over directions, and the single index and the reflectance follow from the mean electronic permittivity. The principal indices are listed lowest first, and the birefringence is their spread.", "Tensors have x along a and y in the plane of a and b, and a Born tensor is that of the atom at its site's listed position, with a row for each direction of the field. An element's sites are numbered in the structure's order.", "The structure's stability wasn't tested in HSE06.", "The remaining notes are on the crystal's structure and ground state.", "In a wide-gap oxide of Ti, V, Nb, Ta, Mo or W, the gap in r²SCAN is typically 0 to 15% below the measured edge of absorption, by our tests."], "caution": "Some of these results are doubtful; see the notes after them.", "structure": {"cell": {"a": 8.097, "c": 4.98}, "sites": [["Ca", "3e", 0.4236, 0, 0], ["Ga", "3f", 0.7455, 0, 0.5], ["Nb", "1a", 0, 0, 0], ["Si", "2d", "1/3", "2/3", 0.4488], ["O", "2d", "1/3", "2/3", 0.7695], ["O", "6g", 0.0833, 0.225, 0.763], ["O", "6g", 0.1553, 0.6792, 0.3097]], "relaxed_in": "r²SCAN", "starting_structure": "a calculated one from the Materials Project"}, "values": {"electronic_permittivity": 3.21, "refractive_index": 1.79, "principal_refractive_indices": [1.766, 1.766, 1.841], "birefringence": 0.074, "reflectance_below_the_gap": 0.08, "electronic_polarisability_Å3_per_formula_unit": 28.6, "electronic_permittivity_tensor": [[3.12, 0, 0], [0, 3.12, 0], [0, 0, 3.39]], "born_charges_e": [{"site": "Ca", "mean": 2.48, "tensor": [[2.84, 0, 0], [0, 2.3, -0.07], [0, -0.15, 2.31]]}, {"site": "Ga", "mean": 3.0, "tensor": [[3.31, 0, 0], [0, 2.38, 0.39], [0, -0.33, 3.3]]}, {"site": "Nb", "mean": 5.82, "tensor": [[5.05, 0, 0], [0, 5.05, 0], [0, 0, 7.35]]}, {"site": "Si", "mean": 3.12, "tensor": [[3.2, 0.09, 0], [-0.09, 3.2, 0], [0, 0, 2.96]]}, {"site": "O1", "mean": -1.82, "tensor": [[-1.66, 0.03, 0], [-0.03, -1.66, 0], [0, 0, -2.14]]}, {"site": "O2", "mean": -2.19, "tensor": [[-1.51, 0.04, 0.29], [0.09, -2.43, 0.81], [0.24, 0.92, -2.63]]}, {"site": "O3", "mean": -1.95, "tensor": [[-2.6, 0.26, -0.07], [0.29, -1.58, -0.14], [-0.11, -0.15, -1.67]]}]}, "ground_state": {"method": "r²SCAN", "program": "dft", "energy_above_hull_meV_per_atom": 10, "magnetic_order": "none"}, "notes_on_the_results": {"notes": ["Those differ slightly, which adds to the error of any difference between the runs, and can by itself fail a check.", "The field's k-mesh was a little too coarse. So HSE06's response is corrected by two thirds of the change that r²SCAN shows from that mesh to a converged one, since HSE06's electronic permittivity changed by about that share in our tests. Uncorrected, the mean electronic permittivity is 3.19."]}, "run_times": {"this_property": ["HSE06 single point (23 atoms, 9 k-points): 8 s on 16 vCPUs (AMD EPYC).", "HSE06 DFPT permittivity and Born charges with their ground state (23 atoms, 9 k-points): 4.1 min on 16 vCPUs (Intel Xeon).", "r²SCAN DFPT permittivity and Born charges with their ground state (23 atoms, 9 k-points): 2.4 min on 4 vCPUs (Intel Xeon).", "r²SCAN DFPT permittivity and Born charges with their ground state (23 atoms, 36 k-points, further k-points of its own for the field's response): 20 s on 16 vCPUs (AMD EPYC).", "Together these used 83 vCPU-minutes."]}}